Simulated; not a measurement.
{"step": "Rh(Cp)* → Rh(cyclo[CCHCHCHCH])* + H*", "covered_by": "Si*, 24 in the cell, or 15.2 a nm²", "abbreviations": {"Cp": "cyclopentadienyl, C5H5"}, "face": "MnP-type RhSi(011)", "about": "Part of a network of reactions for the thermal atomic layer deposition of RhSi on itself. The slab was cut from the crystal at rev-vdW-DF2's lattice (a = 5.570, b = 3.107, c = 6.393 Å), and is 7.0 Å thick, with its lowest 50% of atoms held and Si outermost. In rev-vdW-DF2 it had the lowest surface energy of 38 endings of 9 low-index faces that aren't polar, each in its smallest cell, at chemical potentials midway between those of the film's equilibria with its two neighbouring solids. In rev-vdW-DF2's tests of this slab with Cl, CO and an adatom, a finer k-mesh than the energies' moved an energy of adsorption by up to 0.02 eV (1.2%), and more held layers by 0.05 eV (3.8%), where the percentages are of those energies' mean size. The film is taken to be this form of the crystal, though it may grow in another, or be amorphous.", "method": "Plane-wave PAW DFT in our DFT code. rev-vdW-DF2 made the structures and vibrations, from starts that learned potentials proposed, and r²SCAN+rVV10, optB88-vdW and RPBE are single points on those structures. optB88-vdW is close kin to rev-vdW-DF2, so their agreement shows little. RPBE has no dispersion, so it binds large fragments too weakly, to the slab and to each other. A star marks what is adsorbed. Energies are electronic, with no zero-point energy unless they say so. PET-MAD ran with D3 dispersion. The slab is Rh48Si48, with its lowest 48 atoms held, in a cell of 1.58 nm² by 27.5 Å, with a dipole correction. Its k-mesh is 2×2 shifted for structures and 2×2 shifted for energies, which are extrapolated from a Gaussian smearing of 0.2 eV. Each energy had a search for lower electronic states. rev-vdW-DF2's also tested for a magnet, and the other methods have spin only where it found one. In a bond or a structure the slab's atoms are marked (s) and the layer's (l), and z is from the slab's highest atom under the layer alone. Atoms count as bonded within 1.22 times the sum of their covalent radii plus 0.1 Å, and hollows of different stacking aren't told apart. Wavenumbers are with the slab held still, so by the reduced mass the stretch of a bond to one of its atoms is too low, by up to about half where that atom is much the lighter. The layer is held still too, so the stretch of a heavy atom's bond to one of its light atoms can be several times too low. The layer serves as the surface. Its atoms stay near their places in the lowest arrangement found in which all touch the slab, and none of the slab's moves by over about 1.8 Å. Each energy is taken against that layer alone. Whatever the equation names is added to the whole layer. Whether such a layer would form, or last at a process's temperature, isn't tested here. Each reactant and product is at its lowest found, in a cell of its own with the whole layer.", "the_layer_alone_in_rev-vdW-DF2": {"copies_by_their_bonds": {"Si to 2 Rh and 1 Si": 8, "Si to 1 Si": 7, "Si to 1 Rh and 1 Si": 5, "Si to 1 Rh and 2 Si": 4}, "contacts_of_bonding_length_between_copies": {"Si–Si": 34}}, "search": "The learned potential PET-MAD began 18 scans and 40 guesses with the bonds half made, and refined the lowest. DFT tried 1 of its lowest paths, and a lower one may exist. Moves between sites are taken to be faster than the step.", "known_errors": ["Against 15 barriers of small molecules on Ru, Rh, Ir and NiAl, derived from measurements (three are those of functionals that match molecular beams, one of them RPBE), the mean absolute error was 0.41 eV (46% of the mean size) in rev-vdW-DF2, 0.50 (55%) in r²SCAN+rVV10, 0.35 (39%) in optB88-vdW and 0.16 (18%) in RPBE. On average rev-vdW-DF2 put the 7 from the gas 0.56 eV (77%) too low, the 5 splittings on the surface 0.29 eV (31%) too low and the 3 recombinations 0.28 eV (22%) too high. In rev-vdW-DF2, 29 differences between them of over 0.2 eV (0.87 on average) were 58% off, and 86% had the right sign. So rev-vdW-DF2 missed our pass mark (0.2 eV and 25%, with differences under 50% off and 85% right in sign). RPBE met it. Trends between faces are barely tested. No measured case had a halogen, a precursor or a large ligand, or was on Mo or a silicide.", "In all 26 whole reactions that were checked against tabulated enthalpies (of metal halides, carbonyls and RuO₄), all four methods put the way from the gaseous precursor to the film too far uphill, by a mean 1.6 to 1.9 eV a molecule (47% to 57% of the mean size). Their spread doesn't show this error, and how it's shared among the steps is unknown.", "That check is of clean faces. Among spectators only two values were checked, water's binding among O on Ru and CO's barrier to burning among O on Rh (with 0.44 of a layer, against the measured 0.5), and the mean absolute error was 0.18 eV (20% of the mean size) in rev-vdW-DF2, 0.33 (37%) in r²SCAN+rVV10, 0.18 (21%) in optB88-vdW and 0.27 (30%) in RPBE. These are too few for a pass.", "A lower arrangement may exist. A fragment that is no step's reactant has seldom had such a start.", "Of 161 random states and tops on covered faces, a search twice as long from another seed found one lower by over 0.1 eV for 29 (18%), by 1.12 eV at most, and only a higher one for 25. It found one for 1 of the 2 that had none.", "In 14 random cases with no spin in the narrower cells, VASP's r²SCAN+rVV10 gave the saddles' heights over their two ends within 0.008 eV of this program's on average (1.0% of their mean size), and 0.04 eV at worst."], "outcome": "The top is a saddle that was converged on DFT's forces, with a negative curvature along its mode. DFT relaxations from its two sides gave the structures before and after it. Those could stop at 0.05 eV/Å, so either may be a shelf and no true minimum.", "top_above_the_reactants_eV": {"covered": {"rev-vdW-DF2": 1.36, "r²SCAN+rVV10": 1.31, "optB88-vdW": 1.42, "RPBE": 1.74, "range": "0.43 eV, 30% of their mean size (0.11 eV without RPBE)"}, "clean": {"rev-vdW-DF2": 1.66, "r²SCAN+rVV10": 1.82, "optB88-vdW": 1.7, "RPBE": 2.05}}, "top_above_the_products_eV": {"covered": {"rev-vdW-DF2": 2.02, "r²SCAN+rVV10": 2.24, "optB88-vdW": 2.0, "RPBE": 1.98, "range": "0.26 eV, 13% of their mean size (0.24 eV without RPBE)"}, "clean": {"rev-vdW-DF2": 1.29, "r²SCAN+rVV10": 1.43, "optB88-vdW": 1.35, "RPBE": 1.22}}, "reaction_energy_eV": {"covered": {"rev-vdW-DF2": -0.66, "r²SCAN+rVV10": -0.93, "optB88-vdW": -0.58, "RPBE": -0.24, "range": "0.69 eV, 115% of their mean size (0.35 eV without RPBE)", "signs": "agree"}, "clean": {"rev-vdW-DF2": 0.37, "r²SCAN+rVV10": 0.38, "optB88-vdW": 0.35, "RPBE": 0.83}}, "rise_of_the_top_from_the_clean_face_eV": {"rev-vdW-DF2": -0.43, "r²SCAN+rVV10": -0.59, "optB88-vdW": -0.43, "RPBE": -0.45, "range": "0.16 eV, 34% of their mean size (0.16 eV without RPBE)", "signs": "agree"}, "rates": {"about": "By transition-state theory, at kT/h over the highest in free energy of the top and the two sides, with no tunnelling, diffusion or count of equivalent paths. Where two fragments meet, a constant is per site, and is to be multiplied by both coverages. The adsorbate's atoms vibrate harmonically on a rigid slab, with imaginary modes and those under 50 cm⁻¹ raised to that, which understates the entropy of what is loosely bound. They leave out the layer's own vibrations and the entropy of its arrangements.", "°C": [200, 300, 400], "forward": {"rev-vdW-DF2_zero_point_change_to_the_top_eV": -0.18, "rev-vdW-DF2_prefactor_over_the_top_at_300_°C_per_s": "1.6e+12", "log10_rate_constant_per_s": {"rev-vdW-DF2": [-0.4, 1.8, 3.4], "r²SCAN+rVV10": [0.2, 2.3, 3.8], "optB88-vdW": [-1.0, 1.3, 3.0], "RPBE": [-4.5, -1.5, 0.6], "range": [4.7, 3.8, 3.2], "range_without_RPBE": [1.2, 1.0, 0.8]}}, "backward": {"rev-vdW-DF2_zero_point_change_to_the_top_eV": -0.08, "rev-vdW-DF2_prefactor_over_the_top_at_300_°C_per_s": "2.1e+13", "log10_rate_constant_per_s": {"rev-vdW-DF2": [-7.4, -3.7, -1.1], "r²SCAN+rVV10": [-9.7, -5.7, -2.8], "optB88-vdW": [-7.1, -3.5, -1.0], "RPBE": [-7.0, -3.4, -0.9], "range": [2.7, 2.3, 1.9], "range_without_RPBE": [2.6, 2.2, 1.8]}}}, "in_rev-vdW-DF2": {"apart": {"Rh(Cp)*": "Rh to 3 Si", "Rh(cyclo[CCHCHCHCH])*": "Rh to 3 Si; C to 1 Si", "H*": "H to 1 Si"}, "along_the_path": {"before": {"eV_against_the_top_on_the_structures_mesh": -1.19, "parting_C10–H11_Å": 1.09, "bonded": "Rh to 5 Si; C to 1 Si"}, "top": {"eV_against_the_top_on_the_structures_mesh": 0.0, "parting_C10–H11_Å": 1.5, "bonded": "Rh to 5 Si; C to 1 Si (×2); H to 1 Si"}, "after": {"eV_against_the_top_on_the_structures_mesh": -1.5, "parting_C10–H11_Å": 2.77, "bonded": "Rh to 5 Si; C to 1 Si (×2); H to 1 Si"}}, "at_the_top": {"bonds_to_the_slab_Å": {"Rh1–Si(l)": [2.31, 2.35, 2.43, 2.68], "Rh1–Si(s)": [2.35], "C8–Si(l)": [2.01], "C10–Si(l)": [2.06], "H11–Si(l)": [1.63]}, "own_bonds_Å": {"Rh1–C2": 2.49, "C2–C4": 1.44, "C4–C6": 1.37, "C6–C8": 1.47, "Rh1–C10": 2.11, "C2–C10": 1.42, "C8–C10": 1.52}, "bader_charge_e": -2.04, "bader_charges_e": {"Rh1": -0.86, "C2": -0.08, "C4": -0.02, "C6": -0.05, "C8": -0.49, "C10": -0.48}, "work_function_eV": {"the_layer_alone": 4.76, "with_it": 4.46}, "wavenumbers_cm-1": "1101i 75 111 146 165 184 197 229 263 394 570 631 705 731 760 791 802 888 894 945 981 1029 1081 1168 1203 1299 1345 1477 1645 2997 3109 3125 3133", "structure_Å": "Rh1 0.00 0.00 2.16; C2 -0.14 -0.32 4.63; H3 0.37 0.60 4.92; C4 -1.35 -0.83 5.22; H5 -1.96 -0.26 5.92; C6 -1.62 -2.09 4.75; H7 -2.47 -2.71 5.02; C8 -0.62 -2.46 3.73; H9 -0.24 -3.49 3.72; C10 0.38 -1.32 3.76; H11 1.78 -1.76 4.05; Si(s) 0.79 -0.01 -0.05; Si(l) -2.10 -0.02 1.20; Si(l) -1.47 -2.23 1.92; Si(l) -0.17 2.16 1.26; Si(l) 2.00 -1.36 2.48"}}, "notes": ["The two faces' tops are bound in unlike ways, so their difference includes a change of path."], "doubts": ["Some of these results are doubtful; see the notes after them."], "notes_on_the_results": {"doubts": ["Rh(cyclo[CCHCHCHCH])* moves an atom of the slab or the layer by 1.22 Å, so it doesn't simply lie on the face as that was cut.", "In rev-vdW-DF2 1 of 5 starts of Rh(cyclo[CCHCHCHCH])* didn't stay as they were. The lowest of those moved an atom of the surface by 1.7 Å, 0.04 eV above the given state.", "The top moves an atom of the slab or the layer by 0.79 Å, so it doesn't simply lie on the face as that was cut."]}, "run_times": ["a search for a fragment's layers with the learned potential PET-MAD (132 atoms): 6,828 s on 16 vCPUs (AMD EPYC).", "anneals by molecular dynamics, and relaxations with a learned potential, and not DFT (120 atoms): 67 s on one shared H100.", "relaxations with a learned potential, and not DFT (120 atoms): 1 s on one shared H100.", "rev-vdW-DF2 relaxation of a slab in our DFT code, 5 runs (120 atoms): 104 to 221 s each on 16 vCPUs (AMD EPYC, Intel Xeon).", "rev-vdW-DF2 single point on a slab in our DFT code, with a search for lower electronic states, 4 runs (120 to 131 atoms): 88 to 606 s each on 16 vCPUs (AMD EPYC, Intel Xeon).", "a search for a fragment's poses with the learned potential PET-MAD (131 atoms): 863 s on 16 vCPUs (AMD EPYC).", "a search for a step's saddles with the learned potential PET-MAD (131 atoms): 1,373 s on 16 vCPUs (AMD EPYC).", "rev-vdW-DF2 search for a saddle and its ends in our DFT code, with the learned potential PET-MAD choosing the steps (131 atoms): 1,379 s on 16 vCPUs (AMD EPYC).", "r²SCAN+rVV10 single point on a slab in our DFT code, with a search for lower electronic states, 2 runs (120 to 131 atoms): 201 to 208 s each on 16 vCPUs (AMD EPYC).", "optB88-vdW single point on a slab in our DFT code, with a search for lower electronic states, 2 runs (120 to 131 atoms): 76 to 79 s each on 16 vCPUs (Intel Xeon).", "RPBE single point on a slab in our DFT code, with a search for lower electronic states, 2 runs (120 to 131 atoms): 33 to 59 s each on 16 vCPUs (AMD EPYC).", "rev-vdW-DF2 force constants of an adsorbate by finite differences in our DFT code, 2 runs (131 atoms): 907 to 2,273 s each on 16 vCPUs (AMD EPYC, Intel Xeon)."]}